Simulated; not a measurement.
{"formula": "RbSrPu2I8", "space_group": "P2/m", "property": "Bader charges", "method": {"name": "r²SCAN+U (U = 1 eV on Pu), with Bader's analysis of the density", "program": "our DFT code", "known_error": "In our tests on over 100 crystals, our DFT code's and VASP's mean charges of an element differed by 0.01 e in the median, and by about 0.3 e at most, in perchlorates, where our DFT code's match a calculation with all the electrons."}, "notes": ["A Bader charge is not an oxidation state: in a salt it's usually smaller, and in an alloy it also counts how the atoms share the space.", "Our own script averages the atoms' charges, and gives any maximum of the density on a bond between two like atoms of a non-metal or metalloid to those atoms.", "Electrons between the atoms, as in an electride, count as an atom's unless the density has a maximum there.", "The values leave out spin–orbit coupling.", "The remaining notes are on the crystal's structure and ground state.", "In our tests, r²SCAN+U put plutonium's dihalides, Pu₂Cl₅ and Pu₂Br₅ 40 to 110 meV per atom below mixtures of the metal and the trihalide. That is doubtful, since a study of the phase diagram of Pu and PuCl₃ found no lower chloride (Los Alamos report LADC-5728).", "The ground state's moments on plutonium are the spins alone, without the orbital moments that spin–orbit coupling brings. The real moments on plutonium, and their order, may be quite different, and in many such metals they vanish.", "r²SCAN+U can choose the wrong magnetic order, or give one to a crystal that really has none."], "caution": "The crystal's structure or ground state is in some doubt; see the notes after the results.", "structure": {"cell": {"a": 7.492, "b": 9.779, "c": 7.936, "beta": 91.22}, "sites": [["Rb", "1a", 0, 0, 0], ["Sr", "1b", 0, 0.5, 0], ["Pu", "2l", 0.5, 0.2513, 0.5], ["I", "2m", 0.2673, 0, 0.6287], ["I", "2n", 0.2595, 0.5, 0.6502], ["I", "4o", 0.2646, 0.2699, 0.1658]], "relaxed_in": "r²SCAN+U (U = 1 eV on Pu)", "starting_structure": "a calculated one from the Alexandria database"}, "values": {"mean_charges_e": {"Rb": 0.83, "Sr": 1.57, "Pu": 1.67, "I": -0.72}, "mean_basin_volumes_Å3": {"Rb": 29.5, "Sr": 21.3, "Pu": 25.3, "I": 57.5}}, "ground_state": {"method": "r²SCAN+U", "program": "our DFT code", "energy_above_hull_meV_per_atom": 41, "magnetic_order": "ferromagnetic", "kind_of_order_is_decided_in_this_method": false}, "notes_on_the_results": {"notes": ["The basins leave out 3% of the cell, where the density is under 0.001 electrons per bohr³.", "The remaining notes are on the crystal's structure and ground state.", "The magnetic order is undecided, since the lowest states are too close to rank with confidence.", "The ground state's Fermi level lies about 0.1 eV above a gap of about 0.9 eV, with 1 electron between them for every 12 atoms, and about 0.1 eV below a gap of about 0.7 eV, with 1 hole between them for every 12 atoms.", "The crystal comes out as a metal with its U, which suits insulators: a U favours moments, and an order of charges or orbitals that would open a gap can be missed."]}, "run_times": {"this_property": ["Our DFT code, r²SCAN+U single point with Bader charges (12 atoms, 160 k-points, spin-polarised): 2.3 min on 16 vCPUs (Intel Xeon)."]}}